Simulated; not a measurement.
{"material": "amorphous SiO₂/largely crystalline HfO₂ with an oxide layer of 75% C and 25% Lu", "family": "dipole layers between amorphous silica and largely crystalline hafnia", "design": {"dopant": "Lu", "codopant": "C", "share": 75}, "added_cations_1e14_per_cm2": {"C": 5.44, "Lu": 1.81}, "method": "Learned potentials made this structure. NEP89 quenched the two films, and PET-MAD relaxed them, and then, with every mass set to 25 u, melted the middle of the stack at 5000 K, held it at 3200 K for 4.5 ps, cooled it to 1400 K in 9 ps and then to 100 K, and relaxed it. r²SCAN at 500 eV (PAW, Γ point, dipole correction) then relaxed it for up to 12 steps, towards 0.12 eV/Å. Atoms tagged 0 stayed where the potentials put them, and those tagged 2 moved as one body. The undoped stacks' and crystalline oxides' values were calculated beforehand in the DFT code, with the same PAW files. A threshold shift is the vacuum step of a blank, which is the same stack with a layer of HfO₂, less this stack's. In trials with C alone, no chain of bonds joined the silica to the hafnia in 12 of 16 cells. The shift of such a cell is that of two separate faces with the oxide between them, and not of a bonded gate stack. About half of the carbon was free CO₂.", "check_against_measurements": "This method missed its check: for six elements, differences between mean shifts were 0.32 V off, where 0.25 was allowed and predicting no change gives 0.44. That supports a large change's direction, and not its size. The other quantities are unchecked. No measured shift was compared for C. No measured shift was compared for Lu.", "limits": "There is no silicon channel, gate metal or fixed charge, and the layer was put at the interface by hand. The potentials have no explicit long-range electrostatics. PET-MAD's energies favour large dipoles more than r²SCAN's do, so it probably exaggerates differences between layers. The slab's free faces can set its gap. The melt's height is fixed by an assumed volume for each oxide, which the added thickness mostly repeats.", "note": "This is one small glass. Its step scatters from glass to glass by 0.6 to 1.2 V, depending on the layer, so only the mean of many is a prediction. A state's shares are as the DFT code divides it among the atoms, and another division would give other shares.", "zero_of_the_shifts": "The blank only adds HfO₂ to HfO₂, which should shift nothing, yet its vacuum step lies 0.26 ± 0.05 V from that of the stack with no layer, for an unknown cause. So the zero of these shifts is unsure by about that much, and those from the blank were mostly more negative than the measured ones.", "threshold_shift_of_all_cells_V": {"mean": -0.466, "standard_error": 0.112, "cells": 119, "mean_from_the_stack_with_no_layer": -0.196}, "r2SCAN": {"vacuum_step_hafnia_less_silica_eV": -1.01, "slab_gap_eV": 4.544, "highest_filled_state_shares": {"Si": 0.0, "O": 0.95, "Hf": 0.05, "C": 0.0, "Lu": 0.0}, "lowest_empty_state_shares": {"Si": 0.0, "O": 0.4, "Hf": 0.6, "C": 0.0, "Lu": 0.0}, "threshold_shift_V": -0.59, "largest_force_left_eV_per_angstrom": 1.764, "dopants": {"C": {"effective_coordination_number": 2.25, "oxygen_bond_angstrom": 1.194, "share_of_its_oxygens_on_Si": 0.0, "share_of_its_oxygens_on_Hf": 0.23}, "Lu": {"effective_coordination_number": 5.66, "oxygen_bond_angstrom": 2.222, "share_of_its_oxygens_on_Si": 0.0, "share_of_its_oxygens_on_Hf": 0.69}}, "Si_O_Si_bridges": 47, "oxygens_on_one_Si": 2, "O_O_bonds": 0}, "structure_from_the_learned_potentials": {"cell_angstrom": [10.5, 10.5, 30.0], "elements": "Si Si Si Si O Si O O O O O O O O Si O Si O O O O Si Si O Si O Si Si O Si O Si O O Si O O Si Si O Si O O O Si O Si O O O O O O O O Si O O O Si O O O O O O Si O O O Si O O O O Hf Hf Hf O O Hf O Hf O Hf O O Hf O O Hf Hf O O Hf Hf O O Hf Hf O O O O Hf O O Hf O Hf O O Hf O O O O O O O Hf O O O O Hf Hf O O O O O Hf Hf O O O O O O O O Hf Hf C Lu O O O O O C O C O Lu O O C O C O C O O O O", "tags": "10110101010010101001100110010000001010010001110011011111001011010101111012222222211112211112212111111122111221212121221211121121221112221212222211111111111111111111111", "positions_angstrom": [[5.38, 1.011, 10.955], [0.029, 0.477, 6.268], [3.264, 2.631, 11.76], [1.245, 1.327, 9.919], [0.359, 4.674, 5.629], [9.292, 2.744, 11.072], [9.82, 3.483, 7.651], [8.967, 1.306, 11.739], [0.684, 6.24, 7.839], [6.664, 0.24, 11.568], [0.181, 1.954, 5.617], [3.672, 9.9, 7.92], [9.661, 7.748, 9.978], [10.15, 7.222, 5.64], [4.887, 3.657, 9.529], [7.643, 7.976, 5.718], [10.254, 6.411, 9.166], [6.54, 6.491, 7.516], [8.519, 3.264, 5.348], [4.501, 10.321, 10.286], [0.821, 8.045, 11.961], [5.299, 6.483, 8.528], [2.772, 0.63, 7.319], [2.93, 3.651, 12.973], [8.22, 10.451, 11.26], [7.267, 3.893, 7.57], [9.726, 9.904, 8.789], [2.241, 5.127, 13.127], [4.418, 3.445, 8.019], [9.18, 8.419, 6.144], [9.658, 9.838, 5.469], [4.358, 3.107, 6.449], [4.987, 6.878, 5.437], [2.139, 1.494, 8.547], [9.728, 5.154, 12.972], [1.559, 10.446, 6.476], [4.789, 5.687, 16.735], [0.732, 6.16, 6.208], [6.57, 6.749, 5.928], [5.153, 7.972, 9.175], [3.713, 6.039, 6.1], [9.44, 8.628, 7.763], [3.912, 6.239, 7.704], [5.718, 2.28, 9.951], [3.983, 9.098, 9.36], [2.845, 6.318, 12.136], [8.556, 4.02, 8.525], [9.779, 0.637, 7.713], [4.553, 1.719, 12.167], [9.145, 6.52, 12.292], [2.232, 6.563, 5.707], [0.177, 2.529, 10.232], [5.488, 5.201, 9.562], [8.83, 9.162, 12.052], [8.288, 3.221, 9.891], [9.732, 7.88, 11.624], [7.074, 5.351, 5.277], [8.817, 5.601, 8.848], [9.066, 3.82, 12.286], [9.993, 3.36, 6.04], [1.014, 6.136, 10.208], [2.19, 1.506, 11.241], [3.708, 4.437, 5.752], [0.521, 10.328, 9.758], [3.584, 1.677, 6.36], [2.129, 5.513, 14.698], [7.146, 3.866, 5.946], [3.607, 3.627, 10.519], [2.79, 8.242, 10.138], [8.396, 10.172, 9.679], [1.927, 7.194, 11.079], [5.812, 2.971, 5.715], [0.915, 2.808, 20.704], [0.733, 6.631, 24.67], [7.736, 6.631, 24.663], [4.236, 0.012, 23.192], [5.985, 2.677, 24.293], [7.735, 0.014, 23.194], [5.985, 4.147, 22.9], [9.487, 6.676, 22.707], [9.484, 2.676, 24.299], [1.096, 10.047, 16.808], [5.876, 1.564, 20.622], [2.45, 5.278, 19.064], [1.094, 8.694, 18.461], [5.986, 6.675, 22.707], [9.486, 4.148, 22.909], [2.361, 1.367, 20.504], [4.184, 0.223, 21.096], [0.952, 7.962, 20.396], [7.735, 9.556, 19.333], [7.736, 5.262, 23.19], [7.731, 3.824, 24.72], [9.519, 3.126, 19.231], [0.736, 5.264, 23.195], [7.836, 4.425, 19.323], [5.921, 0.278, 19.102], [7.8, 8.116, 20.81], [0.589, 5.674, 15.963], [4.303, 9.354, 19.489], [2.414, 1.351, 16.508], [7.378, 2.85, 20.508], [2.482, 1.428, 22.71], [2.484, 9.4, 22.909], [0.681, 4.337, 19.352], [0.607, 0.327, 21.023], [4.293, 8.025, 20.964], [0.733, 0.014, 23.196], [5.987, 1.424, 22.71], [6.073, 6.885, 20.606], [2.481, 6.678, 22.712], [0.3, 4.196, 17.195], [4.235, 5.263, 23.191], [6.112, 5.499, 19.106], [4.237, 6.629, 24.665], [8.985, 0.721, 18.771], [9.484, 9.399, 22.904], [4.236, 3.822, 24.718], [4.203, 2.598, 20.133], [5.986, 9.396, 22.903], [9.514, 1.569, 20.571], [7.791, 0.274, 21.039], [7.762, 5.609, 21.103], [0.735, 1.382, 24.67], [2.497, 10.358, 19.13], [9.573, 7.084, 20.581], [2.485, 2.676, 24.296], [9.514, 8.553, 18.96], [7.734, 9.073, 24.72], [0.732, 9.074, 24.721], [0.76, 5.547, 21.059], [2.977, 7.889, 18.788], [2.628, 6.738, 20.557], [2.484, 7.927, 24.297], [4.236, 9.071, 24.72], [0.735, 3.824, 24.723], [6.043, 8.284, 19.022], [7.735, 1.381, 24.669], [4.291, 5.48, 21.0], [4.234, 1.38, 24.665], [2.485, 4.149, 22.907], [9.484, 1.427, 22.713], [5.986, 7.925, 24.293], [9.484, 7.925, 24.293], [8.412, 9.146, 15.961], [9.136, 2.401, 17.291], [6.777, 6.804, 16.33], [4.443, 8.785, 13.431], [5.907, 7.3, 12.416], [9.077, 8.651, 15.167], [8.01, 2.2, 15.102], [5.168, 8.039, 12.917], [9.651, 5.308, 14.588], [7.246, 2.959, 14.644], [0.781, 7.268, 17.082], [4.322, 4.37, 18.969], [1.886, 2.399, 18.448], [9.515, 5.674, 19.152], [2.661, 2.314, 17.425], [0.208, 1.424, 16.056], [5.795, 6.242, 16.55], [0.755, 4.922, 12.555], [1.144, 0.745, 16.484], [7.494, 3.609, 17.564], [6.499, 3.69, 14.174], [3.657, 3.012, 17.24], [7.742, 9.674, 16.758]]}, "structure_after_r2SCAN": {"cell_angstrom": [10.5, 10.5, 30.0], "elements": "Si Si Si Si O Si O O O O O O O O Si O Si O O O O Si Si O Si O Si Si O Si O Si O O Si O O Si Si O Si O O O Si O Si O O O O O O O O Si O O O Si O O O O O O Si O O O Si O O O O Hf Hf Hf O O Hf O Hf O Hf O O Hf O O Hf Hf O O Hf Hf O O Hf Hf O O O O Hf O O Hf O Hf O O Hf O O O O O O O Hf O O O O Hf Hf O O O O O Hf Hf O O O O O O O O Hf Hf C Lu O O O O O C O C O Lu O O C O C O C O O O O", "tags": "10110101010010101001100110010000001010010001110011011111001011010101111012222222211112211112212111111122111221212121221211121121221112221212222211111111111111111111111", "positions_angstrom": [[5.412, 0.997, 10.934], [0.029, 0.477, 6.268], [3.276, 2.572, 11.727], [1.25, 1.307, 9.912], [0.359, 4.674, 5.629], [9.311, 2.72, 11.042], [9.82, 3.483, 7.651], [8.999, 1.282, 11.704], [0.684, 6.24, 7.839], [6.687, 0.23, 11.568], [0.181, 1.954, 5.617], [3.672, 9.9, 7.92], [9.681, 7.764, 9.961], [10.15, 7.222, 5.64], [4.9, 3.647, 9.521], [7.643, 7.976, 5.718], [10.253, 6.417, 9.156], [6.54, 6.491, 7.516], [8.519, 3.264, 5.348], [4.536, 10.308, 10.268], [0.852, 8.026, 11.945], [5.299, 6.483, 8.528], [2.772, 0.63, 7.319], [2.942, 3.601, 12.919], [8.239, 10.431, 11.254], [7.267, 3.893, 7.57], [9.726, 9.904, 8.789], [2.288, 5.091, 13.002], [4.418, 3.445, 8.019], [9.18, 8.419, 6.144], [9.658, 9.838, 5.469], [4.358, 3.107, 6.449], [4.987, 6.878, 5.437], [2.139, 1.494, 8.547], [9.768, 5.123, 12.895], [1.559, 10.446, 6.476], [4.741, 5.082, 16.227], [0.732, 6.16, 6.208], [6.57, 6.749, 5.928], [5.164, 7.97, 9.172], [3.713, 6.039, 6.1], [9.44, 8.628, 7.763], [3.912, 6.239, 7.704], [5.747, 2.274, 9.94], [3.997, 9.097, 9.346], [2.895, 6.284, 12.025], [8.556, 4.02, 8.525], [9.779, 0.637, 7.713], [4.57, 1.681, 12.141], [9.181, 6.492, 12.23], [2.232, 6.563, 5.707], [0.201, 2.522, 10.214], [5.488, 5.196, 9.56], [8.861, 9.15, 12.04], [8.298, 3.193, 9.87], [9.762, 7.869, 11.607], [7.074, 5.351, 5.277], [8.817, 5.601, 8.848], [9.092, 3.795, 12.239], [9.993, 3.36, 6.04], [1.019, 6.138, 10.178], [2.197, 1.447, 11.231], [3.708, 4.437, 5.752], [0.518, 10.316, 9.753], [3.584, 1.677, 6.36], [2.23, 5.499, 14.555], [7.146, 3.866, 5.946], [3.606, 3.569, 10.485], [2.788, 8.258, 10.103], [8.391, 10.165, 9.668], [1.946, 7.19, 11.034], [5.812, 2.971, 5.715], [1.13, 2.427, 20.24], [0.982, 6.312, 24.155], [7.985, 6.312, 24.148], [4.485, -0.307, 22.677], [6.234, 2.358, 23.778], [7.984, -0.305, 22.679], [6.234, 3.828, 22.385], [9.736, 6.357, 22.192], [9.733, 2.358, 23.784], [1.184, 9.828, 16.383], [6.022, 1.234, 20.1], [2.695, 4.859, 18.63], [1.32, 8.509, 18.095], [6.235, 6.356, 22.192], [9.735, 3.829, 22.394], [2.631, 1.038, 20.012], [4.424, -0.148, 20.58], [1.199, 7.63, 19.955], [7.954, 9.281, 18.845], [7.985, 4.943, 22.675], [7.98, 3.506, 24.205], [9.565, 2.858, 18.955], [0.984, 4.945, 22.68], [8.017, 4.28, 18.599], [6.125, -0.008, 18.573], [8.016, 7.861, 20.346], [0.695, 5.464, 15.794], [4.542, 9.011, 18.963], [2.63, 1.018, 16.006], [6.772, 2.874, 19.356], [2.731, 1.109, 22.195], [2.733, 9.081, 22.394], [0.889, 3.979, 18.942], [0.87, -0.083, 20.493], [4.532, 7.685, 20.439], [0.982, -0.304, 22.681], [6.236, 1.106, 22.195], [6.32, 6.602, 20.091], [2.73, 6.36, 22.197], [0.552, 3.811, 16.849], [4.484, 4.944, 22.676], [6.333, 5.39, 18.453], [4.486, 6.31, 24.15], [9.283, 0.416, 18.242], [9.733, 9.08, 22.389], [4.485, 3.503, 24.203], [4.251, 2.248, 19.788], [6.235, 9.078, 22.388], [9.865, 1.163, 20.072], [8.002, 0.136, 20.494], [8.013, 5.286, 20.536], [0.984, 1.063, 24.155], [2.772, 10.057, 18.603], [9.797, 6.78, 20.078], [2.734, 2.357, 23.781], [9.744, 8.305, 18.569], [7.983, 8.754, 24.205], [0.981, 8.755, 24.206], [0.97, 5.223, 20.569], [3.182, 7.572, 18.304], [2.869, 6.388, 20.025], [2.733, 7.608, 23.782], [4.485, 8.752, 24.204], [0.984, 3.506, 24.208], [6.302, 8.022, 18.529], [7.984, 1.063, 24.154], [4.58, 5.156, 20.492], [4.483, 1.061, 24.15], [2.734, 3.83, 22.392], [9.733, 1.109, 22.198], [6.234, 7.606, 23.778], [9.733, 7.607, 23.778], [8.66, 8.704, 15.618], [9.511, 2.145, 16.834], [6.466, 6.433, 15.528], [4.47, 8.799, 13.342], [6.045, 7.448, 12.303], [9.389, 8.294, 14.832], [8.05, 1.644, 14.872], [5.254, 8.122, 12.818], [9.704, 5.248, 14.498], [7.248, 2.462, 14.634], [0.939, 7.09, 16.775], [4.686, 3.961, 18.591], [2.041, 1.988, 17.954], [9.797, 5.435, 18.58], [2.899, 1.891, 16.998], [0.465, 1.195, 15.44], [5.611, 5.77, 15.886], [0.792, 4.895, 12.453], [1.334, 0.481, 15.959], [8.03, 3.547, 16.793], [6.452, 3.21, 14.3], [3.961, 2.498, 16.925], [7.904, 9.14, 16.394]]}, "run_times": ["melt and quench of 2 cells with the learned potential PET-MAD, 64 runs (167 atoms): 2,391 to 5,762 s each on 4 vCPUs (AMD EPYC, Intel Xeon).", "r²SCAN relaxation, 122 runs (167 atoms): 195 to 1,183 s each on 16 vCPUs (AMD EPYC, Intel Xeon).", "HSE06 single point, 4 runs (167 atoms): 502 to 599 s each on 16 vCPUs (AMD EPYC).", "r²SCAN relaxation (167 atoms): 534 s on 16 vCPUs (AMD EPYC)."]}